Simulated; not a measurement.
{"formula": "AgTiO(AsO4)", "space_group": "C2/c", "property": "Bader charges", "method": {"name": "r²SCAN, with Bader's analysis of the density", "program": "our DFT code", "known_error": "In our tests on over 100 crystals, our DFT code's and VASP's mean charges of an element differed by 0.01 e in the median, and by about 0.3 e at most, in perchlorates, where our DFT code's match a calculation with all the electrons."}, "notes": ["Sites are numbered by element in the order of the structure's list, and are given only where an element's atoms differ by 0.05 e or more.", "A Bader charge is not an oxidation state: in a salt it's usually smaller, and in an alloy it also counts how the atoms share the space.", "Our own script averages the atoms' charges, and gives any maximum of the density on a bond between two like atoms of a non-metal or metalloid to those atoms.", "The remaining notes are on the crystal's structure and ground state.", "r²SCAN puts Cu's and Ag's filled d levels too high, so such a compound's gap is typically 0.8 to 1.5 eV too narrow, and can close."], "structure": {"cell": {"a": 6.789, "b": 8.902, "c": 7.179, "beta": 114.47}, "sites": [["Ag", "4e", 0, 0.3252, 0.25], ["Ti", "4a", 0, 0, 0], ["As", "4e", 0, 0.6833, 0.25], ["O", "4e", 0, 0.0583, 0.25], ["O", "8f", 0.0988, 0.2092, 0.6133], ["O", "8f", 0.1924, 0.431, 0.914]], "relaxed_in": "r²SCAN", "starting_structure": "a calculated one from the Alexandria database"}, "values": {"mean_charges_e": {"Ag": 0.75, "Ti": 2.4, "As": 2.85, "O": -1.2}, "charges_of_unlike_sites_e": {"O1": -1.12, "O2": -1.21, "O3": -1.23}, "mean_basin_volumes_Å3": {"Ag": 17.8, "Ti": 6.9, "As": 7.5, "O": 13.3}}, "ground_state": {"method": "r²SCAN", "program": "our DFT code", "energy_above_hull_meV_per_atom": 4, "magnetic_order": "none"}, "run_times": {"this_property": ["Our DFT code, r²SCAN single point with Bader charges (16 atoms, 245 k-points): 13 s on 16 vCPUs (AMD EPYC)."]}}